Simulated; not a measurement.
{"formula": "Fe0.25Zn0.75Ta2O6", "space_group": "P4_2/mnm", "property": "random alloy", "of": {"alloy": "Fe1-xZnxTa2O6", "x": 0.75}, "method": {"name": "r²SCAN+U (U = 2.5 eV on Fe) on a special quasirandom cell of 108 atoms, at 0 K and without the entropy of mixing; the gap is HSE06's without spin–orbit coupling, from that cell's highest filled level to its lowest empty one", "program": "The DFT code, and icet 4.0 for the arrangement", "known_error": "In our tests on 44 magnetic insulators of 3d metals, HSE06 missed the measured gap, mostly an edge of absorption, by 0.7 eV on average, and was usually too wide."}, "notes": ["The gap is that of one small arrangement, whose outermost levels may lie on a few atoms, so it can differ in a larger cell.", "In our tests two codes' mixing energies differed by up to 1.3 meV per atom, which here would be 0.06 eV in the interaction parameter.", "r²SCAN+U can choose the wrong magnetic order for an end member, or give one to a crystal that really has none.", "The cell holds only 3 Fe atoms, so it is a rough stand-in for a random alloy.", "The distances are means over each shared site's 6 nearest atoms.", "The formation energy is relative to hcp Zn, Fe's fitted energy, bcc Ta and O₂'s fitted energy."], "values": {"band_gap_eV": 2.66, "mixing_energy_meV_per_atom": 0.1, "interaction_parameter_eV_per_shared_site": 0.004, "formation_energy_eV_per_atom": -2.881, "net_spin_moment_μB_per_atom": null, "mean_sizes_of_spin_moments_in_atomic_spheres_μB": {"Fe": 3.48}, "density_g_per_cm3": 8.35, "volume_Å3_per_atom": 11.51, "volume_above_vegards_law_percent": 0.0, "mean_nearest_neighbour_distances_Å": {"Fe–O": 2.14, "Zn–O": 2.11}}, "structure": {"cell": {"a": 4.747, "c": 9.191}, "sites": [[{"Fe": 0.25, "Zn": 0.75}, "2a", 0, 0, 0], ["Ta", "4e", 0, 0, 0.3317], ["O", "4f", 0.3111, 0.3111, 0], ["O", "8j", 0.2951, 0.2951, 0.3223]], "relaxed_in": "r²SCAN+U", "starting_structure": "one between the relaxed FeTa2O6 and ZnTa2O6, both begun in the structure of FeTa2O6, which is a measured one from the Crystallography Open Database"}, "ground_state": {"method": "r²SCAN+U", "program": "dft", "energy_above_hull_meV_per_atom": 5}, "notes_on_the_results": {"notes": ["Among measured and predicted phases the hull is of ZnTa2O6 (Pbcn) and FeTa2O6 (P4_2/mnm), and lies 5 meV per atom below the end members in this structure, from which the mixing energy is taken.", "The cell's spins were started in the antiferromagnetic order that was found for FeTa2O6, with its ions' orbitals filled as in the end members. No other start was tried, so a lower state may exist, and a real alloy's spins may be disordered. The mixing energy is taken from each end member's own lowest state, which for ZnTa2O6 has no moments.", "The cell's net moment of 0.04 μB per atom doesn't count as a value, since it depends on how this one arrangement shares the atoms between the two directions of spin.", "The structure is the supercell's average, in FeTa2O6's symmetry, and the atoms lie up to 0.05 Å from its sites. A learned potential took the relaxation's first steps, and DFT finished it."]}, "run_times": {"this_property": ["r²SCAN+U single point, 11 runs: from 7 s (18 atoms, 75 k-points, light settings) to 33 s (36 atoms, 32 k-points, spin-polarised, light settings) on 4 vCPUs (AMD EPYC), summing to 3.1 min.", "r²SCAN+U single point, 4 runs (36 atoms, spin-polarised): from 15 s (32 k-points, light settings) to 57 s (96 k-points) on 16 vCPUs (AMD EPYC), summing to 1.9 min.", "r²SCAN+U search for the lowest filling of the orbitals, 2 runs (spin-polarised, light settings): 24 s (36 atoms, 12 k-points) and 31 s (18 atoms, 18 k-points) on 4 vCPUs (AMD EPYC).", "r²SCAN+U relaxation (18 atoms, 75 k-points, spin-polarised, 6 steps): 12 s on 16 vCPUs (Intel Xeon).", "r²SCAN+U single point with band energies, 3 runs (36 atoms, spin-polarised): from 26 s (16 k-points, bands at 14 k-points) to 91 s (96 k-points, bands at 55 k-points) on 16 vCPUs, summing to 2.9 min.", "r²SCAN+U+SOC single point with band energies (36 atoms, 16 k-points, bands at 14 k-points): 5.4 min on 16 vCPUs (AMD EPYC).", "The learned potential PET-MAD, first guess at the structure, which DFT may not use (18 atoms): 14 s on 4 vCPUs (Intel Xeon).", "r²SCAN single point, 2 runs (18 atoms): 8 s (75 k-points, spin-polarised) and 10 s (192 k-points) on 4 vCPUs (Intel Xeon).", "r²SCAN relaxation (18 atoms, 75 k-points, 5 steps): 10 s on 4 vCPUs (Intel Xeon).", "r²SCAN single point with band energies (18 atoms, 192 k-points, bands at 58 k-points): 8 s on 16 vCPUs (AMD EPYC).", "r²SCAN single point with band energies (18 atoms, 192 k-points, bands at 3 k-points): 12 s on 4 vCPUs (Intel Xeon).", "The learned potential PET-OMat, relaxations of the shaken end members, with the choice of their supercell (108 atoms): 44 s on 4 vCPUs (Intel Xeon).", "icet and the learned potential PET-OMat, search for a special quasirandom structure, and its relaxation to start DFT from (108 atoms): 34 s on 4 vCPUs (Intel Xeon).", "r²SCAN+U relaxation (108 atoms, 12 k-points, spin-polarised, 6 steps): 5.1 min on 16 vCPUs (AMD EPYC).", "r²SCAN+U single point (108 atoms, 45 k-points, spin-polarised): 9.6 min on 16 vCPUs (AMD EPYC).", "r²SCAN+U single point with band energies, 3 runs (108 atoms, 45 k-points, spin-polarised): from 11 min (bands at 30 k-points) to 13 min (bands at 55 k-points) on 16 vCPUs (AMD EPYC), summing to 35 min.", "HSE06 single point with band energies (108 atoms, 8 k-points, bands at 1 k-point, spin-polarised): 6.7 min on 32 vCPUs (AMD EPYC).", "Together these used 20 vCPU-hours.", "Of these, the runs added for a random alloy's supercell (methods run: r²SCAN+U, a learned potential, r²SCAN, HSE06) used 18 vCPU-hours.", "A calculation may also rest on runs that weren't added for it.", "Its runs, timed or not, include those on its pure end members."]}}